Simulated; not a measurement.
{"formula": "Nd5Sb3", "space_group": "P6_3/mcm", "property": "optical response and colour of a metal", "method": {"name": "r²SCAN+rVV10", "program": "our DFT code", "known_error": "In our tests on 21 metals, its reflectance near 633 nm missed the measured one by 4 percentage points in the median, but by 19 to 28 in copper, TiN and AuAl₂, and in an earlier test by 38 in VN."}, "notes": ["The spectrum is that of independent particles, without local fields or spin–orbit coupling. The free electrons' damping isn't calculated, but taken as 0.1 eV. The transitions between bands are smeared by 0.1 eV, and their lifetimes, which would smooth peaks and dips, are left out.", "A reflectance is a flat surface's at normal incidence, and the colour is that of its mirror reflection in daylight. They and ε are means over polarisations. The film is free-standing and has that mean ε, and the sunlight is AM1.5G. The sphere is far smaller than the wavelength, and a value for a range is a mean over photon energy. The dip is the lowest clear local minimum from 390 to 750 nm, and its place is only rough.", "The 4f electrons of Nd are held in the core, so every transition from or to them is missing.", "The lowest plasmon is taken as the first energy at which ε₁ rises through zero with an ε₂ under 2, or under 5 if that zero is sharp. The strongest peak of energy loss can lie far higher. Over 8 eV ε₁ often grazes zero, so the plasmon can be many eV wide, and another zero could have counted. Its energy hasn't been tested against measurement.", "The remaining notes are on the crystal's structure and ground state.", "Nd is calculated as trivalent, with its 4f electrons held in the core, so their moment and levels are left out. Its PAW file is pslibrary's, regenerated with an added f projector that was set by agreement with VASP.", "The ground state's values with spin–orbit coupling are our DFT code's without it, plus the changes that VASP finds in r²SCAN, since our DFT code can't add it with our PAW files that hold 4f electrons in the core."], "caution": "The crystal's structure or ground state is in some doubt; see the notes after the results.", "structure": {"cell": {"a": 9.304, "c": 6.471}, "sites": [["Nd", "4d", "1/3", "2/3", 0], ["Nd", "6g", 0.2509, 0, 0.25], ["Sb", "6g", 0.6151, 0, 0.25]], "relaxed_in": "r²SCAN+rVV10", "starting_structure": "a calculated one from the Materials Project"}, "values": {"unscreened_plasma_energy_of_free_electrons_eV": 2.77, "least_unscreened_plasma_energy_over_polarisations_eV": 2.1, "polarisation_of_plasmon_and_onset": "along c", "lowest_plasmon_eV": 14.24, "interband_onset_eV": null, "reflectance_percent": {"450 nm": 39, "550 nm": 36, "633 nm": 40, "650 nm": 40}, "permittivity_at_633_nm": {"ε1": 4.3, "ε2": 12}, "dip_in_reflectance": {"wavelength_nm": 520, "reflectance_percent": 34}, "interband_ε2": {"0.5 eV": 29, "0.75 eV": 13, "1 eV": 12, "1.25 eV": 15, "1.5 eV": 16, "2 eV": 11, "3 eV": 13, "5 eV": 11}, "colour_CIELAB": {"L*": 67, "a*": 6, "b*": -2, "C*": 6}, "sunlight_absorbed_by_an_opaque_piece_percent": 56, "daylight_through_a_10_nm_film_percent": 40, "width_of_hyperbolic_range_eV": 0.0, "absorption_of_a_small_sphere_in_water_um2_per_um3": {"400 to 700 nm": 14, "700 to 1350 nm": 7.4}, "mean_interband_ε2_from_800_to_2500_nm": 15}, "ground_state": {"method": "r²SCAN+rVV10", "program": "our DFT code", "energy_above_hull_meV_per_atom": 0, "magnetic_order_without_4f_moments": "none"}, "notes_on_the_results": {"notes": ["The free electrons' plasma energy is 2.77 eV (2.1 across c and 3.8 along c). The plasmon is given for light polarised along c, where the crystal conducts best. That polarisation's ε₁ first rises through zero at 1.06 eV, but with an ε₂ of 11 that is too damped to count as a plasmon. The lowest zero that is sharp, or has little loss, is the plasmon at 14.24 eV.", "Up to 8 eV, the mean ε₂ of the transitions between bands has local peaks of 16 at 1.5 eV, 13 at 3.0 eV and 12 at 4.7 eV. For light polarised along c, the ε₂ of the transitions between bands is already over 1 at 0.3 eV, the lowest energy that is looked at, so no onset is given. A clear window, in which it stays under 1 just above the plasmon, is looked for only where the plasmon lies under 5 eV.", "At 633 nm, depending on the polarisation, it reflects 39% across c and 42% along c, a contrast of 2 points by the unrounded values.", "The absorption of a small sphere of it in water has no strong, clear peak between 0.5 and 5 eV, but rises to 45 μm² per μm³ by 5 eV. The sphere's plasmon needs ε₁ near −3.5 and a small ε₂.", "From 4.42 eV to 4.95 eV, ε₁ is negative for one polarisation and positive for another, and that is the widest of several such stretches. But to count as hyperbolic it has to be larger in size than ε₂ in both, and no such range is 0.05 eV wide. Within that stretch it comes nearest at 4.82 eV, where ε is 0.92 + 13i across c and −0.73 + 10i along c.", "The remaining notes are on the crystal's structure and ground state.", "Learned potentials relaxed some other structures of this formula and put them higher, and DFT didn't calculate them, so one may still be lower."]}, "run_times": {"this_property": ["Our DFT code, r²SCAN+rVV10 single point with independent-particle optics (16 atoms, 175 k-points, 181 empty bands): 23 min on 16 vCPUs (AMD EPYC)."]}}